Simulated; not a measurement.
{"formula": "C6H4N2O2S", "space_group": "P2_1/c", "property": "Bader charges", "method": {"name": "r²SCAN+rVV10, with Bader's analysis of the density", "program": "our DFT code", "known_error": "In our tests on over 100 crystals, our DFT code's and VASP's mean charges of an element differed by 0.01 e in the median, and by about 0.3 e at most, in perchlorates, where our DFT code's match a calculation with all the electrons."}, "notes": ["Sites are numbered by element in the order of the structure's list, and are given only where an element's atoms differ by 0.05 e or more.", "A Bader charge is not an oxidation state: in a salt it's usually smaller, and in an alloy it also counts how the atoms share the space.", "Our own script averages the atoms' charges, and gives any maximum of the density on a bond between two like atoms of a non-metal or metalloid to those atoms.", "The remaining notes are on the crystal's structure and ground state.", "In a crystal of molecules, the gap in r²SCAN+rVV10 was typically 35 to 45% narrower than by G₀W₀ in our tests."], "structure": {"cell": {"a": 5.084, "b": 19.935, "c": 6.837, "beta": 100.98}, "sites": [["C", "4e", 0.0244, 0.1952, 0.1086], ["C", "4e", 0.0452, 0.2337, 0.6178], ["C", "4e", 0.1071, 0.6324, 0.9482], ["C", "4e", 0.1488, 0.1257, 0.6548], ["C", "4e", 0.1682, 0.0925, 0.1585], ["C", "4e", 0.2494, 0.1915, 0.6985], ["H", "4e", 0.1933, 0.5549, 0.5073], ["H", "4e", 0.261, 0.5974, 1.0134], ["H", "4e", 0.2519, 0.0788, 0.694], ["H", "4e", 0.4445, 0.2057, 0.7797], ["O", "4e", 0.1734, 0.6983, 0.9728], ["O", "4e", 0.2413, 0.158, 0.1949], ["N", "4e", 0.0835, 0.595, 0.442], ["N", "4e", 0.1768, 0.6589, 0.4766], ["S", "4e", 0.3649, 0.0277, 0.234]], "relaxed_in": "r²SCAN+rVV10", "starting_structure": "a measured one from the Crystallography Open Database"}, "values": {"mean_charges_e": {"C": 0.48, "H": 0.23, "O": -1.12, "N": -0.8, "S": 0.07}, "charges_of_unlike_sites_e": {"C1": 1.19, "C2": 0.5, "C3": 0.41, "C4": 0.01, "C5": 0.75, "C6": 0.02, "H1": 0.51, "H2": 0.16, "H3": 0.09, "H4": 0.15, "N1": -0.88, "N2": -0.72}, "mean_basin_volumes_Å3": {"C": 9.4, "H": 5.5, "O": 14.6, "N": 13.9, "S": 32.3}}, "ground_state": {"method": "r²SCAN+rVV10", "program": "our DFT code", "energy_above_hull_meV_per_atom": 356, "magnetic_order": "none"}, "run_times": {"this_property": ["Our DFT code, r²SCAN+rVV10 single point with Bader charges (60 atoms, 72 k-points): 48 s on 16 vCPUs (Intel Xeon)."]}}